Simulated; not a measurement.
{"formula": "C8H8F4I2N2", "space_group": "P2_1/c", "property": "spin–orbit splittings at the band edges", "method": {"name": "r²SCAN with spin–orbit coupling", "program": "dft", "known_error": "In our tests on 11 semiconductors with no atom heavier than tellurium, r²SCAN's split-off energies were typically 5% under the measured ones (in Carrier and Wei, arXiv:cond-mat/0403409), while its gaps are usually too narrow, and its spin splittings have had only one test against measurement (Sakano et al., arXiv:1205.3005)."}, "notes": ["The bands, and so the gap, were made self-consistent with spin–orbit coupling, with no atom moved.", "The crystal has an inversion, which with time reversal keeps every level twofold, so no band's spins are split.", "Coordinates of k are in the reciprocal axes of the conventional cell.", "The remaining notes are on the crystal's structure and ground state.", "In a crystal of molecules, the gap in r²SCAN+rVV10 was typically 35 to 45% narrower than by G₀W₀ in our tests.", "With spin–orbit coupling a gap in r²SCAN+rVV10 is usually too narrow, so it needn't be nearer the real one than the gap without."], "structure": {"cell": {"a": 7.614, "b": 6.253, "c": 14.491, "beta": 118.24}, "sites": [["C", "4e", 0.0032, 0.1145, 0.1245], ["C", "4e", 0.0588, 0.0295, 0.9715], ["C", "4e", 0.1054, 0.572, 0.318], ["C", "4e", 0.4627, 0.0833, 0.4556], ["H", "4e", -0.0196, 0.2169, 0.6015], ["H", "4e", 0.0321, 0.1967, 0.9467], ["H", "4e", 0.1624, 0.096, 0.179], ["H", "4e", 0.2186, 0.0124, 0.0241], ["N", "4e", 0.1923, 0.538, 0.2725], ["I", "4e", 0.3911, 0.5508, 0.1408], ["F", "4e", 0.2644, 0.0589, 0.3953], ["F", "4e", 0.4959, 0.2198, 0.9976]], "relaxed_in": "r²SCAN+rVV10", "starting_structure": "a measured one from the Crystallography Open Database"}, "values": {"r²SCAN_gap_without_the_coupling_eV": 4.01, "r²SCAN_gap_with_the_coupling_eV": 3.81, "valence_top_at": "zone-boundary point k = (0.5, 0, 0)", "conduction_bottom_at": "near k = (0.17, 0, −0.17)", "valence_spin_splitting_meV": 0, "valence_spin_splitting_coefficient_α_eV_Å": 0, "conduction_spin_splitting_meV": 0, "conduction_spin_splitting_coefficient_α_eV_Å": 0}, "ground_state": {"method": "r²SCAN+rVV10", "program": "dft", "energy_above_hull_meV_per_atom": 365, "magnetic_order": "none"}, "notes_on_the_results": {"notes": ["Without the coupling, neither edge is a threefold level that lies clear of the other bands, so no split-off energy is given."]}, "run_times": {"this_property": ["r²SCAN single point, 2 runs (48 atoms): 5 s (18 k-points) and 44 s (80 k-points) on 16 vCPUs.", "r²SCAN single point with band energies, 2 runs (48 atoms, 18 k-points): 10 s (bands at 32 k-points) and 14 s (bands at 58 k-points) on 16 vCPUs (AMD EPYC).", "r²SCAN+SOC single point with band energies (48 atoms, 18 k-points, with a search for the band edges over many further k-points): 24 s on 16 vCPUs (AMD EPYC).", "Together these used 26 vCPU-minutes."]}}